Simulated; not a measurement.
{"formula": "La2Si", "space_group": "C2/m", "property": "magnetic ground state among collinear orders", "method": {"name": "r²SCAN", "program": "dft", "known_error": "On metals with no moment on V to Ni or in an f shell in our tests, it told rightly whether a magnet has a net moment or is an antiferromagnet in 4 of 7, gave moments to 7 of 18 that have no magnetic order, and made weak magnets' moments several times too large. Its competing phases and elements may have used any of our builds. Put on one zero, their energies agreed within 0.13 meV per atom in nine of ten, but about one magnetic run in fifty ended in another state."}, "notes": ["The moments are spins alone, and a site's is that within a sphere whose radius is about 0.4 of its atom's shortest bond.", "A label such as La1 counts that element's sites, in the structure's order."], "caution": "Some of these results are doubtful; see the notes after them.", "structure": {"cell": {"a": 11.888, "b": 4.395, "c": 8.819, "beta": 127.52}, "sites": [["La", "4i", 0.0808, 0, 0.3623], ["La", "4i", 0.3282, 0, 0.9341], ["Si", "4i", 0.3792, 0, 0.3515]], "relaxed_in": "r²SCAN", "starting_structure": "a calculated one from the Alexandria database"}, "values": {"magnetic_order": "antiferromagnetic", "kind_of_order_is_decided_in_this_method": true, "net_moment_μB_per_formula_unit": 0.0, "site_moments_μB": {"La1": [0.06, -0.06], "La2": [0.05, -0.05]}, "list_of_orders": [{"order": "the ground state's order (spins opposed in all of the La2–La2 pairs at 3.49 Å and all at 3.61 Å)", "energy_meV_per_magnetic_atom": -5.3}, {"order": "spins opposed in all of the La2–La2 pairs at 3.49 Å and none at 3.61 Å", "energy_meV_per_magnetic_atom": -3.8}, {"order": "parallel spins", "energy_meV_per_magnetic_atom": 0}, {"order": "spins opposed in none of the La2–La2 pairs at 3.49 Å and all at 3.61 Å (0.2 μB on La)", "energy_meV_per_magnetic_atom": 7.2}]}, "ground_state": {"method": "r²SCAN", "program": "dft", "energy_above_hull_meV_per_atom": 35}, "notes_on_the_results": {"notes": ["By their coarse meshes of k-points, the list's energies can be several meV off.", "Another structure of this formula, one from Alexandria in space group P-62m, lies 29 meV per atom below the crystal.", "Spins are opposed in all of the La2–La2 pairs at 3.50 Å and in all of the La1–La2 pairs at 3.78 Å. Only some starts reach its moments, and DFT often gives such a metal moments that the real one lacks, so this one's may not be real.", "This is the lowest state found from seven collinear starts. The list's distances and energies, per La, are from rougher runs with fewer k-points, on the structure relaxed from parallel spins. With the two compared states relaxed and with the full k-points, this state lies 9.4 meV per La below parallel spins. Most of the moment lies outside the spheres of the atoms that count as magnetic, so these energies aren't couplings between those atoms' spins. The list leaves out the state without moments, which lies at +32."]}}